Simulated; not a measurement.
{"formula": "Sr2IrSi", "space_group": "Amm2", "property": "electric field gradients and quadrupole couplings", "method": {"name": "r²SCAN", "program": "dft", "known_error": "These runs use's own PAW data, which differ from the ground state's."}, "notes": ["The gradients are for atoms at rest. Vzz is the tensor's principal value of largest size. A coupling is the size of eQVzz/h, for the isotope's tabulated quadrupole moment Q (Stone, IAEA, INDC(NDS)-0833, 2021). A site's number counts its element's sites in the structure's order.", "Spin–orbit coupling is left out, which can move the gradients at and beside Ir. In our tests it moved some heavy elements' by next to nothing, and Bi's in Bi₂Se₃ by over half."], "caution": "Some of these results are doubtful; see the notes after them.", "values": {"sites": {"Sr1": {"Vzz_1e21_V_per_m2": 6.02, "asymmetry": 0.15, "isotope": "87Sr", "quadrupole_coupling_size_MHz": 44.4, "highest_NQR_line_MHz": 7.39}, "Sr2": {"Vzz_1e21_V_per_m2": -5.82, "asymmetry": 0.17, "isotope": "87Sr", "quadrupole_coupling_size_MHz": 42.9, "highest_NQR_line_MHz": 7.13}, "Ir": {"Vzz_1e21_V_per_m2": -18.8, "asymmetry": 0.14, "Vzz_axis": "along a", "isotope": "191Ir", "quadrupole_coupling_size_MHz": 372, "highest_NQR_line_MHz": 186}, "Si": {"Vzz_1e21_V_per_m2": 3.12, "asymmetry": 0.95}}}, "structure": {"cell": {"a": 4.226, "b": 4.835, "c": 10.839}, "sites": [["Sr", "2a", 0, 0, 0], ["Sr", "2b", 0.5, 0, 0.2903], ["Ir", "2a", 0, 0, 0.6906], ["Si", "2b", 0.5, 0, 0.6011]], "relaxed_in": "r²SCAN", "starting_structure": "a calculated one from the Open Quantum Materials Database"}, "ground_state": {"method": "r²SCAN", "program": "dft", "energy_above_hull_meV_per_atom": null, "magnetic_order": "none"}, "notes_on_the_results": {"notes": ["By Löwdin's projections in the DFT code, Ir's d orbitals hold 8.23 electrons, and dxy + dx²−y² − (dxz + dyz)/2 − dz² is +0.27, with z along the axis of Vzz. These counts move charge from anions to cations, so they compare only between sites with like neighbours, and to about 0.03 electron. A positive imbalance makes Vzz more positive, but uneven p orbitals, which aren't counted, often outweigh it.", "The gradient at Ir is less sure than the known error says.", "At Sr1, Sr2 and Si, a coarser mesh of k-points may change the gradient by up to a quarter, or by 0.04 × 10²¹ V/m² where it is small.", "Where the asymmetry is near 1, Vzz's sign and axis say little.", "The remaining notes are on the crystal's structure and ground state.", "We don't give the energy above the hull, which is in doubt."]}, "run_times": {"this_property": ["r²SCAN single point with electric field gradients (4 atoms, 9,216 k-points): 9.7 min on 4 vCPUs (Intel Xeon).", "r²SCAN single point with electric field gradients on a coarser k-mesh as a check (4 atoms, 3,584 k-points): 52 s on 4 vCPUs (Intel Xeon).", "r²SCAN single point (4 atoms, 1,920 k-points): 67 s on 4 vCPUs (Intel Xeon).", "Together these used 47 vCPU-minutes."]}}